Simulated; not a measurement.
{"formula": "As2Se3", "space_group": "C2/m", "property": "a dopant's or impurity's charge states, levels and formation energy", "of": {"defect": "V on As's site", "site": ["As", "4i", 0.2954, 0, 0.8623]}, "series": ["Guests on As's site in As2Se3 (C2/m)", "V on As's site in different crystals"], "results": {"r²SCAN+rVV10": {"method": {"name": "r²SCAN+rVV10 supercell at one k-point, searched from several starting structures in PBEsol, corrected for its size, and set against HSE06's band edges, with the energies of the states that are stable or nearly so from a larger supercell of 100 atoms at four k-points", "program": "VASP 6.6.1 for the supercells and the alignment of the band edges, and our DFT code for the host's permittivities, gap in HSE06 and competing phases, with our own scripts for the search, the relaxations and the size correction", "known_error": "As it's run here, against 45 measured levels of 3d metals on a site (19 in Si or Ge), this method was 0.21 eV off on average, or 17% of the gap (101% at worst), and mostly too high, where guessing mid-gap is 24% off. Any that it didn't find in the gap (8) count as at its edge. That missed our pass mark, since it often mistook the change from one guest to another. As it's run here, 30 levels of 3d metals were 0.19 eV from measured ones on average, or 22% of their mean depth, and mostly too high. Any that it didn't find in the gap (1) count as at its edge. For impurities of all sorts it missed our pass mark in Ge, since it lacked over a fifth of the levels and it often mistook the change from one guest to another: 29 levels were 24% of the gap off on average, and mostly too high. The tests of the method as it's run here weren't blind: the calculation, and our rules for which values count, were refined after results on those cases had been seen, though nothing was fitted to them. With earlier builds and no larger supercell, a blind test passed our mark on 28 levels of Ti to Cu, nearly all in tetrahedral semiconductors, whose depths were 0.18 eV from measured ones on average (21% of the mean depth), though both in gaps of over 3.5 eV were 0.8 eV too high. Formation energies were checked only for 8 interstitial 3d metals in Si, and were 0.43 eV (16%) from measured ones on average, and mostly too low.", "formation_energies": "They are VASP's, all lowered by 0.06 eV, which is our DFT code's difference from it on single points at a charge of 0, each with its own elements. That is because VASP's PAW files here are lighter."}, "values": {"host_band_gap_in_HSE06_eV": 1.06, "stable_charges": [1, 0, -1, -2, -3], "further_charges_may_be_stable": true, "transition_levels": [{"charges": "+1/0", "above_valence_band_eV": 0.21, "below_conduction_band_eV": 0.85}, {"charges": "0/-1", "above_valence_band_eV": 0.8, "below_conduction_band_eV": 0.26}, {"charges": "-1/-2", "above_valence_band_eV": 1.01, "below_conduction_band_eV": 0.05}, {"charges": "-2/-3", "above_valence_band_eV": 1.02, "below_conduction_band_eV": 0.04}], "formation_energy_with_fermi_level_at_valence_band_top_eV": {"+2": -0.17, "+1": -0.18, "0": 0.03, "-1": 0.83, "-2": 1.84, "-3": 2.86}, "formation_energy_with_fermi_level_in_mid_gap_eV": 0.03, "growth_for_these_energies": {"favours_the_defect": "most", "chemical_potentials_from_elements_at_0_K_eV": {"V": -2.25, "As": 0.0}, "in_equilibrium_with": ["elemental As", "solid V₅Se₈ from the Materials Project"]}, "unpaired_electrons": {"+1": 1, "0": 2, "-1": 3, "-2": 2, "-3": 3}, "capture_of_a_carrier": {"check_of_the_relaxation_energy": {"method": "r²SCAN+rVV10 in VASP, on its own structures, corrected for each cell's size", "in_the_first_supercell_at_one_k_point_eV": 0.15, "in_100_atoms_with_four_k_points_eV": 0.14}, "charge_before": -1, "captures": "hole", "zero_phonon_line_eV": 0.8, "relaxation_energy_eV": 0.15, "mean_phonon_energy_meV": null, "huang_rhys_factor": null, "classical_barrier_to_nonradiative_capture_eV": null, "emission_peak_if_radiative_eV": 0.65, "emission_width_at_300_K_eV": 0.2}}, "bader_charges": {"method": "Bader's partition of r²SCAN+rVV10's density in our DFT code, on VASP's structures and spins, in units of e. They are usually much smaller than formal charges.", "by_the_cell's_charge": {"+1": {"guest": 1.43, "atom_that_it_replaces": 0.66, "nearest_neighbours": [{"element": "Se", "count": 6, "mean_charge": -0.49, "in_the_perfect_crystal": -0.4}]}, "0": {"guest": 1.39, "atom_that_it_replaces": 0.66, "nearest_neighbours": [{"element": "Se", "count": 6, "mean_charge": -0.53, "in_the_perfect_crystal": -0.4}]}, "−1": {"guest": 1.23, "atom_that_it_replaces": 0.66, "nearest_neighbours": [{"element": "Se", "count": 6, "mean_charge": -0.55, "in_the_perfect_crystal": -0.4}]}, "−2": {"guest": 1.31, "atom_that_it_replaces": 0.66, "nearest_neighbours": [{"element": "Se", "count": 6, "in_the_perfect_crystal": -0.4}]}, "−3": {"guest": 1.21, "atom_that_it_replaces": 0.66, "nearest_neighbours": [{"element": "Se", "count": 6, "mean_charge": -0.59, "in_the_perfect_crystal": -0.4}]}}}, "second_code": {"method": "Our DFT code repeated the stable states in r²SCAN+rVV10 as single points on VASP's structures and spins, with its own PAW files and its own energies of the elements. It then searched each for a lower electronic state, with the spin free and the atoms held. The structures, the band edges, any change in a larger supercell and any hydrogen-like estimate are taken from the first calculation, so those aren't checked.", "levels_above_valence_band": {"(+1/0)": {"VASP_eV": 0.21, "dft_eV": 0.2, "difference_as_percent_of_the_gap": -1.5}, "(0/−1)": {"VASP_eV": 0.8, "dft_eV": 0.8, "difference_as_percent_of_the_gap": 0.6}, "(−1/−2)": {"VASP_eV": 1.01, "dft_eV": 1.01, "difference_as_percent_of_the_gap": 0.0}, "(−2/−3)": {"VASP_eV": 1.02, "dft_eV": 1.02, "difference_as_percent_of_the_gap": 0.0}}, "formation_energy_from_the_elements_in_mid_gap": {"VASP_eV": -2.16, "dft_eV": -2.22, "difference_as_percent": -2.7}, "search_by_charge": {"+1": "It found no state more than 0.05 eV lower.", "0": "It found no state more than 0.05 eV lower.", "−1": "It found no state more than 0.05 eV lower.", "−2": "It found no state more than 0.05 eV lower.", "−3": "It found no state more than 0.05 eV lower."}}}, "HSE06": {"method": {"name": "HSE06 supercell at one k-point, with the atoms relaxed from where r²SCAN+rVV10 left them after a search in PBEsol, and also from where the other hybrid did, and corrected for its size, with r²SCAN+rVV10's changes of energy in a larger supercell of 100 atoms at four k-points", "program": "Our DFT code, after the semilocal runs in VASP 6.6.1, with our own scripts for the search, the relaxations and the size correction", "known_error": "As it's run here, against 45 measured levels of 3d metals on a site (19 in Si or Ge), this method was 0.18 eV off on average, or 16% of the gap (101% at worst), where guessing mid-gap is 24% off. Any that it didn't find in the gap (7) count as at its edge. That missed our pass mark, since it often mistook the change from one guest to another. As it's run here, 30 levels of 3d metals were 0.18 eV from measured ones on average, or 21% of their mean depth. Any that it didn't find in the gap (5) count as at its edge. For impurities of all sorts it missed our pass mark in Ge, since it lacked over a fifth of the levels and it often mistook the change from one guest to another: 30 levels were 24% of the gap off on average, and mostly too high. The tests of the method as it's run here weren't blind: the calculation, and our rules for which values count, were refined after results on those cases had been seen, though nothing was fitted to them."}, "values": {"host_band_gap_eV": 1.02, "stable_charges": [0, -1], "transition_levels": [{"charges": "0/-1", "above_valence_band_eV": 0.74, "below_conduction_band_eV": 0.28}], "capture_of_a_carrier": {"check_of_the_relaxation_energy": {"method": "r²SCAN+rVV10 in VASP, on its own structures, corrected for each cell's size", "in_the_first_supercell_at_one_k_point_eV": 0.15, "in_100_atoms_with_four_k_points_eV": 0.14}, "charge_before": -1, "captures": "hole", "zero_phonon_line_eV": 0.74, "relaxation_energy_eV": 0.22, "mean_phonon_energy_meV": 22, "huang_rhys_factor": 10.1, "classical_barrier_to_nonradiative_capture_eV": 0.31, "emission_peak_if_radiative_eV": 0.52, "emission_width_at_300_K_eV": 0.26}, "further_charges_may_be_stable": true}}, "DD-RSH-CAM": {"method": {"name": "DD-RSH-CAM supercell at one k-point, with the atoms relaxed from where r²SCAN+rVV10 left them after a search in PBEsol, and also from where the other hybrid did, and corrected for its size, with r²SCAN+rVV10's changes of energy in a larger supercell of 100 atoms at four k-points", "program": "Our DFT code, after the semilocal runs in VASP 6.6.1, with our own scripts for the search, the relaxations and the size correction", "known_error": "As it's run here, against 42 measured levels of 3d metals on a site (19 in Si or Ge), this method was 0.23 eV off on average, or 19% of the gap (89% at worst), where guessing mid-gap is 24% off. Any that it didn't find in the gap (7) count as at its edge. That missed our pass mark, since it often mistook the change from one guest to another. It gave no value for 3 more. As it's run here, 27 levels of 3d metals were 0.44 eV from measured ones on average, or 51% of their mean depth. We count that as a miss. Any that it didn't find in the gap (7) count as at its edge. It gave no value for 3 more, which may be the harder ones. For impurities of all sorts it missed our pass mark in Ge, since it lacked over a fifth of the levels and it often mistook the change from one guest to another: 30 levels were 23% of the gap off on average, and mostly too high. The tests of the method as it's run here weren't blind: the calculation, and our rules for which values count, were refined after results on those cases had been seen, though nothing was fitted to them."}, "values": {"host_band_gap_eV": 0.94, "stable_charges": [0, -1], "transition_levels": [{"charges": "0/-1", "above_valence_band_eV": 0.57, "below_conduction_band_eV": 0.37}], "further_charges_may_be_stable": true}}}, "formation_energy_from_the_elements_in_mid_gap": {"about": "The guest comes from its element at 0 K, and any atom that it replaces returns to its own, so no compound limits their chemical potentials. The Fermi level is in the middle of HSE06's gap, and each method has its own lowest charge there. The elements have r²SCAN's structures and magnetic orders in each method, but for weak moments and moves worth under 0.05 eV, and any change that r²SCAN found in a larger supercell is added in each. Unless it's noted otherwise, the r²SCAN and rev-vdW-DF2 values are VASP's, shifted by our DFT code's difference from it on single points in r²SCAN. The HSE06 value comes from the same code and supercells as its levels, with no dispersion forces. The rev-vdW-DF2 value comes from single points in VASP on r²SCAN's structures and spins, at each charge within 0.5 eV of the lowest in r²SCAN. HSE06's and rev-vdW-DF2's formation energies haven't been checked against measurements. HSE06's value rests on elemental V, and a hybrid is poorly suited to a metal with partly filled d bands.", "r²SCAN+rVV10": {"program": "VASP, shifted towards our DFT code", "charge": 0, "energy_eV": -2.22}, "HSE06": {"program": "our DFT code", "charge": 0, "energy_eV": -3.02, "by_charge_with_fermi_level_at_valence_band_top_eV": {"0": -3.02, "−1": -2.27}}, "rev-vdW-DF2": {"program": "VASP, shifted towards our DFT code", "charge": 0, "energy_eV": -1.26}, "agreement": {"on_the_sign": "they agree", "spread_eV": 1.76, "spread_as_percent_of_the_mean_size": 81}}, "explaining_quantities": {"about": "These are for the first supercell, and the charges that came out stable, except those whose energy is only an estimate. Each functional relaxes from the last one's structure, and stops once it's predicted to gain under 8 meV more (16 in r²SCAN, after its first step), so distances may be a few hundredths of an Å off its own minimum, or still the last one's. One k-point can split bonds that should be equal, by as much as 6% for a soft centre in a narrow gap, and so a splitting of that size doesn't show a real distortion. A guest's move off its site may be false too. Orbitals are Kohn–Sham ones at the supercell's one k-point, which misses the band edges, and count from that functional's own valence-band top with no correction for the cell's charge, so they aren't transition levels. The nearest atoms needn't all be bonded.", "host_band_edges_on_r²SCAN+rVV10's_structure_with_the_mean_potentials_aligned": {"r²SCAN+rVV10": {"valence_band_top_eV": 0.0, "conduction_band_bottom_eV": 0.74}, "HSE06": {"valence_band_top_eV": -0.15, "conduction_band_bottom_eV": 0.91}}, "host_static_permittivity_in_r²SCAN_principal_values": [13.2, 77.5, 100.7], "r²SCAN+rVV10": {"moments_and_shares": "within VASP's atomic spheres", "nearest_atoms_of_the_replaced_atom_Å": {"Se": [2.53, 2.61, 2.61, 2.76, 2.76, 2.83]}, "by_charge": {"+1": {"nearest_atoms_Å": {"Se": [2.46, 2.55, 2.55, 2.6, 2.6, 2.62]}, "largest_move_of_a_host_atom_Å": 0.16, "the_cell's_moment_μB": 1, "moment_on_the_guest_μB": 1.63, "highest_filled_orbital": {"eV": -0.05, "percent_on_the_guest": 33}, "lowest_empty_orbital": {"eV": 0.23, "percent_on_the_guest": 48}}, "0": {"nearest_atoms_Å": {"Se": [2.58, 2.59, 2.59, 2.59, 2.59, 2.61]}, "guest_off_its_site_Å": 0.14, "largest_move_of_a_host_atom_Å": 0.13, "the_cell's_moment_μB": 2, "moment_on_the_guest_μB": 1.94, "highest_filled_orbital": {"eV": 0.05, "percent_on_the_guest": 37}, "lowest_empty_orbital": {"eV": 0.59, "percent_on_the_guest": 71}}, "-1": {"nearest_atoms_Å": {"Se": [2.61, 2.62, 2.62, 2.63, 2.63, 2.63]}, "guest_off_its_site_Å": 0.15, "largest_move_of_a_host_atom_Å": 0.13, "the_cell's_moment_μB": 3, "moment_on_the_guest_μB": 2.43, "highest_filled_orbital": {"percent_on_the_guest": 73}, "lowest_empty_orbital": {"eV": 1.0, "percent_on_the_guest": 6}}, "-2": {"nearest_atoms_Å": {"Se": [2.46, 2.57, 2.6, 2.62, 2.62, 2.63]}, "guest_off_its_site_Å": 0.22, "largest_move_of_a_host_atom_Å": 0.73, "the_cell's_moment_μB": 2, "moment_on_the_guest_μB": 2.12, "highest_filled_orbital": {"eV": 0.3, "percent_on_the_guest": 64}, "lowest_empty_orbital": {"eV": 0.77, "percent_on_the_guest": 46}}, "-3": {"nearest_atoms_Å": {"Se": [2.57, 2.58, 2.61, 2.61, 2.62, 2.61]}, "guest_off_its_site_Å": 0.2, "largest_move_of_a_host_atom_Å": 0.69, "the_cell's_moment_μB": 3, "moment_on_the_guest_μB": 2.39, "highest_filled_orbital": {"eV": 0.58, "percent_on_the_guest": 61}, "lowest_empty_orbital": {"eV": 1.0, "percent_on_the_guest": 1}}}}, "HSE06": {"moments_and_shares": "Hirshfeld's and Voronoi's, in our DFT code", "nearest_atoms_of_the_replaced_atom_Å": {"Se": [2.51, 2.6, 2.6, 2.76, 2.76, 2.83]}, "by_charge": {"0": {"nearest_atoms_Å": {"Se": [2.56, 2.58, 2.58, 2.58, 2.58, 2.58]}, "guest_off_its_site_Å": 0.17, "largest_move_of_a_host_atom_Å": 0.13, "the_cell's_moment_μB": 2, "moment_on_the_guest_μB": 1.95, "highest_filled_orbital": {"eV": -0.09, "percent_on_the_guest": 3}, "lowest_empty_orbital": {"eV": 1.24, "percent_on_the_guest": 31}}, "-1": {"nearest_atoms_Å": {"Se": [2.62, 2.62, 2.64, 2.64, 2.65, 2.65]}, "guest_off_its_site_Å": 0.17, "largest_move_of_a_host_atom_Å": 0.12, "the_cell's_moment_μB": 3, "moment_on_the_guest_μB": 2.65, "highest_filled_orbital": {"eV": 0.13, "percent_on_the_guest": 45}, "lowest_empty_orbital": {"eV": 1.36, "percent_on_the_guest": 1}}}}, "DD-RSH-CAM": {"moments_and_shares": "Hirshfeld's and Voronoi's, in our DFT code", "nearest_atoms_of_the_replaced_atom_Å": {"Se": [2.52, 2.6, 2.6, 2.76, 2.76, 2.82]}, "by_charge": {"0": {"nearest_atoms_Å": {"Se": [2.56, 2.59, 2.6, 2.6, 2.61, 2.61]}, "guest_off_its_site_Å": 0.15, "largest_move_of_a_host_atom_Å": 0.12, "the_cell's_moment_μB": 2, "moment_on_the_guest_μB": 1.98, "highest_filled_orbital": {"eV": -0.12, "percent_on_the_guest": 1}, "lowest_empty_orbital": {"eV": 1.22, "percent_on_the_guest": 8}}, "-1": {"nearest_atoms_Å": {"Se": [2.63, 2.64, 2.65, 2.65, 2.66, 2.66]}, "guest_off_its_site_Å": 0.15, "largest_move_of_a_host_atom_Å": 0.15, "the_cell's_moment_μB": 3, "moment_on_the_guest_μB": 2.71, "highest_filled_orbital": {"eV": -0.09, "percent_on_the_guest": 7}, "lowest_empty_orbital": {"eV": 1.27, "percent_on_the_guest": 0}}}}}, "structure": {"host": {"relaxed_in": "r²SCAN+rVV10", "relaxed_by": "our DFT code", "cell": {"a": 13.681, "b": 3.733, "c": 9.505, "beta": 94.74}, "sites": [["As", "4i", 0.1153, 0, 0.4327], ["As", "4i", 0.2954, 0, 0.8623], ["Se", "4i", 0.131, 0, 0.966], ["Se", "4i", 0.2728, 0, 0.3345], ["Se", "4i", 0.4666, 0, 0.7111]], "starting_structure": "a measured one from the Crystallography Open Database"}, "defect_in_r²SCAN+rVV10": {"supercell_vectors_Å": [[-0.808, 0.0, 9.471], [6.841, -9.333, 0.016], [6.841, 9.333, 0.016]], "the_16_nearest_atoms_from_the_guest_by_charge_Å": {"+1": [["Se", -2.2, 0.0, 1.09], ["Se", 0.88, -1.81, 1.57], ["Se", 0.88, 1.82, 1.57], ["Se", -0.76, 1.8, -1.71], ["Se", -0.76, -1.8, -1.71], ["Se", 2.29, 0.0, -1.27], ["As", -1.39, -1.88, 2.68], ["As", -1.39, 1.88, 2.68], ["As", 1.44, -1.88, -2.71], ["As", 1.45, 1.89, -2.71], ["As", -0.01, 3.77, 0.09], ["As", -0.02, -3.77, 0.09], ["Se", -2.33, -3.68, 1.08], ["Se", -2.32, 3.68, 1.09], ["As", -2.14, 0.0, -4.02], ["Se", 2.42, -3.73, -1.34]], "0": [["Se", -2.31, 0.0, 1.15], ["Se", 0.84, 1.82, 1.63], ["Se", 0.83, -1.82, 1.64], ["Se", -0.78, -1.81, -1.68], ["Se", -0.78, 1.81, -1.68], ["Se", 2.26, 0.0, -1.29], ["As", -1.47, -1.83, 2.68], ["As", -1.46, 1.84, 2.68], ["As", 1.41, -1.9, -2.71], ["As", 1.41, 1.9, -2.71], ["As", -0.04, -3.75, 0.15], ["As", -0.03, 3.76, 0.14], ["Se", -2.37, 3.69, 1.11], ["Se", -2.37, -3.69, 1.11], ["As", -2.18, 0.0, -3.98], ["Se", 2.37, -3.74, -1.32]], "-1": [["Se", 2.25, 0.0, -1.32], ["Se", -2.34, 0.0, 1.18], ["Se", 0.82, -1.84, 1.69], ["Se", 0.82, 1.84, 1.69], ["Se", -0.78, -1.84, -1.71], ["Se", -0.78, 1.84, -1.71], ["As", -1.48, -1.82, 2.68], ["As", -1.48, 1.82, 2.68], ["As", 1.4, -1.91, -2.73], ["As", 1.4, 1.91, -2.73], ["As", -0.03, 3.72, 0.16], ["As", -0.03, -3.72, 0.16], ["As", -2.19, 0.0, -3.95], ["Se", -2.38, 3.69, 1.1], ["Se", -2.38, -3.7, 1.1], ["Se", 2.38, 3.74, -1.33]], "-2": [["Se", -0.85, 1.77, -1.48], ["Se", -2.21, -0.01, 1.3], ["Se", 2.26, 0.01, -1.27], ["Se", 0.9, 1.8, 1.67], ["Se", -0.72, -1.85, -1.7], ["Se", 0.93, -1.82, 1.66], ["As", -1.36, -1.88, 2.69], ["As", -0.02, 3.61, 0.09], ["As", 1.48, -1.93, -2.67], ["As", -1.34, 1.83, 2.83], ["As", 0.03, -3.79, 0.23], ["As", 1.62, 1.91, -2.86], ["As", -1.95, 0.01, -3.84], ["Se", -2.27, -3.62, 1.14], ["Se", -2.29, 3.68, 1.22], ["Se", 2.46, 3.73, -1.33]], "-3": [["Se", 2.22, 0.03, -1.3], ["Se", -1.05, 1.84, -1.47], ["Se", -2.28, 0.03, 1.27], ["Se", -0.77, -1.81, -1.72], ["Se", 0.82, -1.81, 1.7], ["Se", 0.82, 1.86, 1.65], ["As", -1.47, -1.83, 2.7], ["As", -0.15, 3.58, -0.01], ["As", 1.42, -1.9, -2.69], ["As", -1.42, 1.86, 2.78], ["As", -0.07, -3.74, 0.24], ["As", 1.58, 1.93, -2.9], ["As", -2.0, 0.05, -3.85], ["Se", -2.38, -3.58, 1.13], ["Se", -2.38, 3.73, 1.24], ["Se", 2.34, 3.75, -1.35]]}}}, "notes": {"on all the methods": ["Charges from +2 to −3 were calculated, in a supercell of 50 atoms whose images lie 9.5 Å apart. There, at one mean-value k-point, away from Γ, VASP relaxed 146 defect structures with PBEsol, and then, with r²SCAN+rVV10, the best at each charge that the defect held. A relaxation stops, often at its first step in the second functional, once it is predicted to gain under 4 meV more in the first or 8 meV in the second (16 after its first step), and that gain is counted. One that runs out of steps may have up to 50 meV left. The size correction (after Kumagai and Oba) uses a static permittivity of 13 to 101 by axis. Of the structures in PBEsol, 40 began from random distortions on the reported site, at charges of +2, +1, 0, −1, −2 and −3, and ten of these came to no usable end. Where PBEsol left other forms near the best there, the lowest few were relaxed in r²SCAN+rVV10 too. That stage found no clearly lower state that is counted. Since the first supercell's size can decide between close structures, one more of them, at a charge of −3, was relaxed in r²SCAN+rVV10 in a larger one too. No clearly lower state came of that. Each of two sites of As had its own search through the charges. The numbers here are for the site As2, on which the defect costs least in r²SCAN+rVV10, to within 0.05 eV, at a charge of 0.", "The levels on the other site are only for information, and are from r²SCAN+rVV10's energies in the first supercell, counted from HSE06's valence-band top. On As1 it costs 0.88 eV more in mid-gap, and has (+2/+1) at 0.08 eV; (+1/0) at 0.43 eV; (0/−1) at 0.57 eV; (−1/−2) at 0.70 eV; (−2/−3) at 0.78 eV; (−3/−4) at 0.92 eV.", "Only the nearest neighbours are listed, so longer bonds may be left out.", "An element's sites are numbered in the order in which the structure lists them.", "Every value leaves out spin–orbit coupling, which in r²SCAN+rVV10 hardly changes the host's gap.", "The host was relaxed with its symmetry kept. On a coarser k-mesh that both codes took, VASP's gap with the supercell's PAW files differs from our DFT code's in HSE06 by −0.013 eV (−1.2%), and in DD-RSH-CAM by +0.009 eV (+0.9%).", "DD-RSH-CAM's share of exact exchange comes from the electronic permittivity in r²SCAN, and wasn't made self-consistent. Fitted to the screening in the random-phase approximation on r²SCAN's bands, its inverse range is 1.22 Å⁻¹.", "The search can still miss a lower structure. In 91 settled defects of a random sample, twelve further random starting structures at each charge that they held lowered the least energy at some Fermi level by over 0.1 eV in 11, in r²SCAN's first supercell. The median of those falls was 0.4 eV (17% of the gap), and the largest 1.9 eV. Counting unstable charges too, 27 of 424 states fell by over 0.1 eV. This record's values include no such further random structures.", "To scale any error here, 0.1 eV is 9.4% of this crystal's gap in HSE06. The tests and other runs of ours that the methods' notes cite mostly used earlier builds of the programs."], "on r²SCAN+rVV10": ["Aligned by the mean electrostatic potential, HSE06's valence-band top lies 0.15 eV below r²SCAN+rVV10's, and its conduction-band bottom 0.17 eV above r²SCAN+rVV10's, whose gap is 0.74 eV with the supercell's settings. Unless it is said below, a deep level stays put while those edges move, so its depth changes by that edge's shift.", "With r²SCAN+rVV10, VASP also relaxed the states that are stable or nearly so in a larger supercell, of 100 atoms whose images lie 13.7 Å apart, and corrected them likewise. That changed their energies by +0.25 eV at +2, +0.18 eV at +1, +0.15 eV at 0, +0.21 eV at −1, +0.23 eV at −2 and +0.36 eV at −3. In that cell they and the perfect crystal were last relaxed with four k-points in place of one, which by itself changed their energies by up to 0.08 eV. The results include those changes, while the structures and the relaxation that follows a capture are the first cell's. Any other charge takes the change of the nearest one that was repeated. Counting from the valence-band top, the first cell alone gave (+2/+1) at 0.06 eV; (+1/0) at 0.25 eV; (0/−1) at 0.73 eV; (−1/−3) at 0.94 eV. A still larger cell might move (−2/−3) and the formation energy by up to as much again, either way.", "At a charge of +1, with one unpaired electron and 70% of the atoms' spin on one V, it has 6 Se at 2.46 to 2.62 Å, where As had 6 Se at 2.53 to 2.85 Å. At a charge of 0, with two unpaired electrons and 84% of the atoms' spin on one V, it has 6 Se at 2.58 to 2.61 Å, where As had 6 Se at 2.53 to 2.85 Å. At a charge of −1, with three unpaired electrons and 84% of the atoms' spin on one V, it has 6 Se at 2.62 Å, where As had 6 Se at 2.53 to 2.85 Å. At a charge of −2, with two unpaired electrons and 79% of the atoms' spin on one V, it has 6 Se at 2.46 to 2.63 Å, where As had 6 Se at 2.53 to 2.85 Å, and one As atom has moved 0.7 Å towards the defect's site. At a charge of −3, with three unpaired electrons and 84% of the atoms' spin on one V, it has 6 Se at 2.57 to 2.62 Å, where As had 6 Se at 2.53 to 2.85 Å.", "At a charge of −1 the defect can capture a hole from the valence-band top, which frees 0.80 eV. The atoms then move, by 1.4 amu^½ Å in mass-weighted distance, and give 0.15 eV to phonons, so the emission peaks at 0.65 eV. Of that relaxation, 0.07 eV is the correction for the cell's size, mostly for the ions' polarisation beyond it. The motion and its forces are only those within the cell. They relax too little within the cell for the phonons' energy to be told from noise, but by a classical estimate the band is 0.20 eV wide at half its height at 300 K. As it came, that energy is 21 meV, for a Huang–Rhys factor of 7.1, which is only for information. The two states' parabolas cross 0.72 eV up, which is the classical barrier to capture without light. Any error in HSE06's gap passes into these energies. This isn't the light of a transition within V's own d or f shells, which wasn't calculated. With so little relaxation the barrier can't be told from noise either. In our tests of an earlier version of this method in GaN, emission peaks were 0.15 to 0.9 eV too low, or 4 to 26% of its gap.", "At a charge of −2 at least one starting structure didn't settle, or moved atoms too far out for this cell, and is left out. Where V has a partly filled d or f shell, its levels are less sure, since r²SCAN misplaces such a shell. That near the conduction-band bottom, and at so high a charge, (−1/−2) and (−2/−3) may not lie in the gap at all, given the error of the correction for the cell's size. The search stops at a charge of −3, though the defect may have room for more electrons. So a level may be missing, and the formation energy too high where the Fermi level is high. Runs beyond it were made, but some didn't settle or moved atoms too far out for this cell.", "With the Fermi level less than 0.18 eV above the valence-band top, or less than 0.23 eV below the conduction-band bottom, its energy is below zero, so it would form until it had pushed the Fermi level back.", "The level (−1/−2) lies inside r²SCAN's own conduction band, and would leave the gap if it moved with that edge to HSE06's. The level (−2/−3) lies inside r²SCAN's own conduction band, and would leave the gap if it moved with that edge to HSE06's. The charges −1 and −2 are stable by 0.11 eV at most, which is within this method's error, so they may not all be stable.", "The chemical potentials rest on energies at 0 K in r²SCAN+rVV10, by our DFT code, of the elements, the host and any competing phases, each relaxed within its symmetry and searched for lower magnetic states in small cells. Those phases were picked from lists of known and predicted crystals by earlier calculations and learned potentials' estimates, so one may have been missed. Unmeasured cells that seem to be only the host with a little of the guest weren't counted.", "The potentials depend on a compound of which our lists have no measured structure. If it isn't really so stable, the defect would usually cost less."], "on HSE06": ["Our DFT code then relaxed the perfect cell and seven of the defect's structures in HSE06, on the same lattice but without dispersion forces. The perfect cell's atoms moved by up to 0.03 Å, which gained 0.09 eV, and the defect's structures were given the same moves beforehand. The valence-band top and the gap of 1.02 eV are HSE06's by our DFT code for the crystal's own cell, whose atoms were relaxed likewise, but on a k-mesh and with its symmetry kept. That narrowed the gap by 0.04 eV.", "At each structure's end our DFT code searched for a lower electronic state, with the net spin free. The atoms were held in that search, so it can miss a state that is lower only once they have moved. At a charge of +2 it found a state 0.15 eV lower, with a net moment of 0.0 μB, which isn't counted, since a carrier is in a band or a wide orbital there, which gains too much by exchange with itself in so small a cell.", "At a charge of −2 the defect was also relaxed from the structure and spin that it has in DD-RSH-CAM, which gave no clearly lower state that it holds tightly.", "With r²SCAN+rVV10, VASP also relaxed the states that are stable or nearly so in a larger supercell, of 100 atoms whose images lie 13.7 Å apart, and corrected them likewise. That changed their energies by +0.25 eV at +2, +0.18 eV at +1, +0.15 eV at 0, +0.21 eV at −1, +0.23 eV at −2 and +0.36 eV at −3. In that cell they and the perfect crystal were last relaxed with four k-points in place of one, which by itself changed their energies by up to 0.08 eV. HSE06 wasn't run in that cell, and its energies at those charges are given the same changes. A still larger cell might move a level by up to as much again, either way. Any other charge takes the change of the nearest one that was repeated.", "As the Fermi level rises through the gap, the defect's charge goes from 0 to −1. (0/−1) lies 0.74 eV above the valence-band top and 0.28 eV below the conduction-band bottom. No positive state was found to be stable in the gap (though the crossing (+2/0) lies only 0.24 eV inside the valence band).", "Counting from the valence-band top, the study from r²SCAN+rVV10's energies, in HSE06's gap of 1.06 eV on r²SCAN's structure, has (+1/0) at 0.21 eV; (0/−1) at 0.80 eV; (−1/−2) at 1.01 eV; (−2/−3) at 1.02 eV.", "At a charge of 0, with two unpaired electrons and 89% of the atoms' spin on one V, it has 6 Se at 2.56 to 2.58 Å, where As had 6 Se at 2.51 to 2.85 Å. At a charge of −1, with three unpaired electrons and 88% of the atoms' spin on one V, it has 6 Se at 2.62 to 2.65 Å, where As had 6 Se at 2.51 to 2.85 Å.", "In HSE06 some of the charge is in a band at a charge of +1, so that state is left out.", "The defect's own relaxation in HSE06 gained 0.06 eV at +2, 0.02 eV at 0, 0.03 eV at −1, 0.09 eV at −2 and 0.08 eV at −3.", "At a charge of −1 the defect can capture a hole from the valence-band top, which frees 0.74 eV. The atoms then move, by 2.0 amu^½ Å in mass-weighted distance, and give 0.22 eV to phonons, so the emission peaks at 0.52 eV. Of that relaxation, 0.08 eV is the correction for the cell's size, mostly for the ions' polarisation beyond it. The motion and its forces are only those within the cell. By the forces that set off that motion, the phonons' mean energy is 22 meV, and so the Huang–Rhys factor is 10. That makes the band 0.16 eV wide at half its height in the cold, and 0.26 eV at 300 K. The two states' parabolas cross 0.31 eV up, which is the classical barrier to capture without light. Any error in HSE06's gap passes into these energies. Stiff modes rule the phonons' mean energy, so the Huang–Rhys factor is a lower bound. This isn't the light of a transition within V's own d or f shells, which wasn't calculated. This hybrid's light, as it's calculated here, wasn't checked against measurement.", "At a charge of −2 at least one starting structure didn't settle, or moved atoms too far out for this cell, and is left out. Where V has a partly filled d or f shell, its levels are less sure, since its starting structures and spins come from semilocal functionals, and a hybrid too can misplace such a shell.", "The search was cut short on the side of more negative charges, so one that isn't counted may be stable near the conduction band."], "on DD-RSH-CAM": ["Our DFT code then relaxed the perfect cell and seven of the defect's structures in DD-RSH-CAM, on the same lattice but without dispersion forces. The perfect cell's atoms moved by up to 0.02 Å, which gained 0.05 eV, and the defect's structures were given the same moves beforehand. The valence-band top and the gap of 0.94 eV are DD-RSH-CAM's by our DFT code for the crystal's own cell, whose atoms were relaxed likewise, but on a k-mesh and with its symmetry kept. That narrowed the gap by 0.02 eV. DD-RSH-CAM's share of exact exchange falls from 100% at short range to 6% at long range, which is the inverse of the crystal's electronic permittivity, and is half way between at 0.4 Å.", "At each structure's end our DFT code searched for a lower electronic state, with the net spin free. The atoms were held in that search, so it can miss a state that is lower only once they have moved. At a charge of +2 it found a state 0.57 eV lower, with a net moment of 0.0 μB, which isn't counted, since a carrier is in a band or a wide orbital there, which gains too much by exchange with itself in so small a cell.", "At a charge of −2 the defect was also relaxed from the structure and spin that it has in HSE06, which gave no clearly lower state that it holds tightly.", "With r²SCAN+rVV10, VASP also relaxed the states that are stable or nearly so in a larger supercell, of 100 atoms whose images lie 13.7 Å apart, and corrected them likewise. That changed their energies by +0.25 eV at +2, +0.18 eV at +1, +0.15 eV at 0, +0.21 eV at −1, +0.23 eV at −2 and +0.36 eV at −3. In that cell they and the perfect crystal were last relaxed with four k-points in place of one, which by itself changed their energies by up to 0.08 eV. DD-RSH-CAM wasn't run in that cell, and its energies at those charges are given the same changes. A still larger cell might move a level by up to as much again, either way. Any other charge takes the change of the nearest one that was repeated.", "As the Fermi level rises through the gap, the defect's charge goes from 0 to −1. (0/−1) lies 0.57 eV above the valence-band top and 0.37 eV below the conduction-band bottom. No positive state was found to be stable in the gap.", "Counting from the valence-band top, the study from r²SCAN+rVV10's energies, in HSE06's gap of 1.1 eV, has (+1/0) at 0.21 eV; (0/−1) at 0.80 eV; (−1/−2) at 1.01 eV; (−2/−3) at 1.02 eV. That puts (+1/0) 0.85 eV, (0/−1) 0.27 eV, (−1/−2) 0.05 eV and (−2/−3) 0.04 eV below HSE06's conduction-band bottom.", "At a charge of 0, with two unpaired electrons and 91% of the atoms' spin on one V, it has 6 Se at 2.56 to 2.61 Å, where As had 6 Se at 2.52 to 2.84 Å. At a charge of −1, with three unpaired electrons and 90% of the atoms' spin on one V, it has 6 Se at 2.63 to 2.66 Å, where As had 6 Se at 2.52 to 2.84 Å.", "In DD-RSH-CAM some of the charge is in a band at a charge of +1, so that state is left out.", "The defect's own relaxation in DD-RSH-CAM gained 0.05 eV at +2, 0.03 eV at 0, 0.06 eV at −1, 0.17 eV at −2 and 0.11 eV at −3.", "At a charge of −1 the defect can capture a hole from the valence-band top, which frees 0.57 eV. The atoms then move, by 2.2 amu^½ Å in mass-weighted distance, and give 0.21 eV to phonons, so the emission peaks at 0.36 eV. Of that relaxation, 0.08 eV is the correction for the cell's size, mostly for the ions' polarisation beyond it. The motion and its forces are only those within the cell. By the forces that set off that motion, the phonons' mean energy is 21 meV, and so the Huang–Rhys factor is 10. That makes the band 0.15 eV wide at half its height in the cold, and 0.25 eV at 300 K. The two states' parabolas cross 0.16 eV up, which is the classical barrier to capture without light. Any error in DD-RSH-CAM's gap passes into these energies. Stiff modes rule the phonons' mean energy, so the Huang–Rhys factor is a lower bound. This isn't the light of a transition within V's own d or f shells, which wasn't calculated. This hybrid's light, as it's calculated here, wasn't checked against measurement.", "At a charge of −2 at least one starting structure didn't settle, or moved atoms too far out for this cell, and is left out. Where V has a partly filled d or f shell, its levels are less sure, since its starting structures and spins come from semilocal functionals, and a hybrid too can misplace such a shell.", "The search was cut short on the side of more negative charges, so one that isn't counted may be stable near the conduction band."]}, "run_times": ["HSE06 single point, with a search for lower states, in our DFT code, 2 runs (50 atoms): 225 to 1,974 s each on 8 vCPUs (AMD EPYC, Intel Xeon).", "HSE06 relaxation, with a search for lower states, in our DFT code, 8 runs (50 atoms): 199 to 4,884 s each on 8 vCPUs (AMD EPYC, Intel Xeon).", "HSE06 band edges of the host in our DFT code, 2 runs (10 atoms): 55 to 75 s each on 16 vCPUs (Intel Xeon).", "HSE06 relaxation of the host's own cell in our DFT code (10 atoms): 69 s on 8 vCPUs (AMD EPYC).", "DD-RSH-CAM single point, with a search for lower states, in our DFT code, 2 runs (50 atoms): 392 to 702 s each on 8 vCPUs (AMD EPYC, Intel Xeon).", "DD-RSH-CAM relaxation, with a search for lower states, in our DFT code, 8 runs (50 atoms): 238 to 6,505 s each on 8 vCPUs (AMD EPYC, Intel Xeon).", "DD-RSH-CAM band edges of the host in our DFT code, 2 runs (10 atoms): 70 to 75 s each on 16 vCPUs (AMD EPYC, Intel Xeon).", "DD-RSH-CAM relaxation of the host's own cell in our DFT code (10 atoms): 66 s on 8 vCPUs (AMD EPYC).", "HSE06 single point of a reference in our DFT code, 2 runs (1 to 2 atoms): 14 to 110 s each on 8 vCPUs (AMD EPYC, Intel Xeon).", "r²SCAN+rVV10 single point, with a search for lower states, in our DFT code, 6 runs (50 atoms): 43 to 311 s each on 8 vCPUs (AMD EPYC, Intel Xeon).", "r²SCAN+rVV10 single point of a reference in our DFT code, 2 runs (1 to 2 atoms): 3 to 7 s each on 8 vCPUs (AMD EPYC, Intel Xeon)."]}